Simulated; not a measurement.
{"formula": "LaRhZn", "space_group": "Pnma", "property": "electric field gradients and quadrupole couplings", "method": {"name": "r²SCAN", "program": "dft", "known_error": "In our tests on 74 crystals, 83 quadrupole couplings of various elements lay typically 10% from the measured ones, and within 25% four times in five, though small ones can be far off."}, "notes": ["The gradients are for atoms at rest. Vzz is the tensor's principal value of largest size. A coupling is the size of eQVzz/h, for the isotope's tabulated quadrupole moment Q (Stone, IAEA, INDC(NDS)-0833, 2021).", "The remaining notes are on the crystal's structure and ground state.", "A crystal with this formula and space group has been made, but this one began from another, predicted structure, and needn't have the same arrangement of atoms."], "caution": "Some of these results are doubtful; see the notes after them.", "structure": {"cell": {"a": 7.155, "b": 4.13, "c": 8.33}, "sites": [["La", "4c", 0.0399, 0.25, 0.1873], ["Rh", "4c", 0.2591, 0.25, 0.8784], ["Zn", "4c", 0.1314, 0.25, 0.5596]], "relaxed_in": "r²SCAN", "starting_structure": "a calculated one from the Alexandria database"}, "values": {"sites": {"La": {"Vzz_1e21_V_per_m2": 4.1, "asymmetry": 0.67, "Vzz_axis": "at 45° to its shortest bond (to Rh)", "isotope": "139La", "quadrupole_coupling_size_MHz": 20.4, "highest_NQR_line_MHz": 4.17}, "Rh": {"Vzz_1e21_V_per_m2": -9.49, "asymmetry": 0.71}, "Zn": {"Vzz_1e21_V_per_m2": -1.19, "asymmetry": 0.56, "isotope": "67Zn", "quadrupole_coupling_size_MHz": 3.52, "highest_NQR_line_MHz": 1.0}}}, "ground_state": {"method": "r²SCAN", "program": "dft", "energy_above_hull_meV_per_atom": 7, "magnetic_order": "none"}, "notes_on_the_results": {"notes": ["At Rh and Zn, a coarser mesh of k-points may change the gradient by up to a quarter, or by 0.04 × 10²¹ V/m² where it is small.", "The remaining notes are on the crystal's structure and ground state.", "The crystal lies 7 meV per atom above another structure of this formula, one from the Materials Project in space group Pnma too but with its atoms arranged differently."]}, "run_times": {"this_property": ["r²SCAN single point with electric field gradients, 2 runs (12 atoms): 11 s (360 k-points) and 26 s (756 k-points) on 16 vCPUs (Intel Xeon)."]}}